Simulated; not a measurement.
{"title": "On CoCl₂(10-14), one Co atom takes 1 acac in exchange for the surface's halide", "sort": "ligand exchange", "process": "A model of a step in thermal atomic layer etching. Materials and reagents are varied systematically, so this pair needn't be a known or workable etch.", "surface": "CoCl₂(10-14). The reacting atom is one of the top Co atoms, chosen for its low coordination. It starts with 5 Cl as neighbours, of which no Cl is terminal.", "notation": "Each energy is that of its equation's right side less the left, so it's negative where energy is released. What isn't in square brackets is a gas. acac is acetylacetonate.", "series": [{"series": "On chlorides, heavier halides and chlorinated surfaces, a metal atom takes 1 acac in exchange for the surface's halide", "what_changes": "the surface", "here": "CoCl₂(10-14)"}, {"series": "On the (10-14) face of a dichloride of the CdCl₂ type, a metal atom takes 1 acac in exchange for the surface's halide", "what_changes": "the compound", "here": "CoCl₂"}, {"series": "On CoCl₂(10-14), one Co atom takes 1 of an anionic ligand in exchange for the surface's halide", "what_changes": "the ligand", "here": "acac"}, {"series": "On CoCl₂(10-14), one Co atom takes one acac after another", "what_changes": "their number", "here": 1}], "method": {"slab": "The slab was cut from the crystal, at r²SCAN+rVV10's lattice, as a stoichiometric and nonpolar one whose ending the learned potential PET-MAD chose. Both its sides were relaxed in r²SCAN+rVV10 before its lowest atoms were held. Its ions start in high spin, all parallel. The searches for lower electronic states keep that order, and no Hubbard U is used. For this record DFT relaxed all but the 18 held atoms of the slab's 72 (Co₂₄Cl₄₈), in a periodic cell of 12.70 by 12.70 Å at 67° (1.49 nm²) that is 27.5 Å high.", "dft": "Plane-wave PAW DFT in our DFT code, with a cutoff of 570 eV (around which the plane waves fade out), the Γ point alone, Gaussian smearing of 0.02 eV and a dipole correction. Each gas is one molecule in a box, at the same cutoff. Structures were converged on r²SCAN+rVV10's own forces, to 0.03 eV/Å unless a doubt says otherwise, by our optimiser, in which a learned potential only chooses the next point. Each energy is then a single point with a search for lower electronic states, magnetic ones included. The values in HSE06-D3(BJ), rev-vdW-DF2, RPBE and ωB97M-V are such single points on r²SCAN+rVV10's structures, and not those methods' own minima or saddles. RPBE has no dispersion term, so can put a state that dispersion binds, as it does a large adsorbed molecule, far too high.", "search": "Each changed surface was searched with the potential PET-MAD-S 1.6, learned from r²SCAN without spin, with D3(BJ) added, in 144 to 480 relaxations from random starts, short hot dynamics, ligands placed anew and hops of anions. That potential was shown Mg in place of Co, and Zn for the reacting atom. The lowest forms were then annealed and ranked again by a second learned potential, for further starts. Only forms in which every ligand is whole and bonded to the reacting atom, and no other metal atom has moved by over 1.6 Å, were counted. Those counts include a deeper search, from new starts and with more moves of anions, for the surface without its Co atom and 2 Cl. The vacancy was also searched without the limit on moves, which gained 0.1 eV at most. Molecules' shapes and spins were searched with the learned potential OrbMol-v2. DFT relaxed the lowest one or few of each, and its own lowest is given. A lower form may exist.", "crystal": "The bulk crystal is CoCl₂ in the space group R-3m, relaxed in r²SCAN+rVV10, with a 7×7×7 mesh of k-points. It starts as a ferromagnet, and its largest moment in μB ends at 2.7 in HSE06-D3(BJ), 2.5 in RPBE, 2.5 in rev-vdW-DF2, 2.6 in r²SCAN+rVV10 and 2.7 in ωB97M-V."}, "known_errors": ["This sort missed our check against the temperatures at which chlorosilanes and TiCl₄ begin to etch fluoride powders, which tests only an order. Over 17 cases, the energy of an atom's whole removal from one flat face in r²SCAN+rVV10 put 28 of 38 like pairs (74%) in the measured order, where the mark was 75% and chance gives 50%. Those cases rest on seven slabs, and no other ligand or sort of surface was tested.", "A search with twice the effort and another seed led DFT to a form of one of the changed surfaces over 0.1 eV lower in 11 of 46 repeated cases (by up to 1.33 eV). Those repeats were made without any deeper search. On halides, slabs with 1.5 to 2.1 times the atoms changed 12 cases' energies by 0.076 eV on average (2.1% of their mean size), and by at most 0.22. VASP, on the same structures and where it found the same total moments, changed 26 cases' energies by 0.035 eV on average (1.3% of their mean size), and by at most 0.18. A finer k-mesh changed 24 cases' energies by 0.007 eV on average (0.2% of their mean size), and by at most 0.08.", "With two or more ligands on the atom, one search alone can miss a far lower form. ", "Molecules and crystals passed our check of the changes between like cases, against measured or tabulated enthalpies, which include the vibrations that these energies lack. r²SCAN+rVV10's mean errors, with their shares of the enthalpies' mean size, were 0.17 eV (5%) for 19 sublimations of halides, 0.10 eV (9%) for 13 gaseous dimers and adducts, 0.31 eV (33%) for 9 gas reactions that each exchange two to four F for Cl (half of it from InF₃ alone) and 0.33 eV (35%) for 4 reactions that form gaseous acetylacetonates. In the first two groups its values mostly lie above the enthalpies. On r²SCAN+rVV10's structures the four shares were 4, 8, 50 and 52% in HSE06-D3(BJ); 11, 10, 39 and 46% in rev-vdW-DF2; 43, 42, 41 and 53% in RPBE; 4, 5, 35 and 24% in ωB97M-V.", "Energies are electronic ones, extrapolated to no smearing, with no zero-point, thermal or entropy terms and no spin–orbit coupling. They hold for this slab and coverage, and the slab's size wasn't varied for this case.", "These are differences between minima. No barrier was calculated, nor any decomposition of the ligands, and each gas is the one written molecule, though some would condense or form larger ones."], "values": [{"quantity": "energy to take up the last ligand from its acid", "definition": "[the starting surface] + Hacac → [the surface with 1 acac on its Co atom and 1 Cl fewer] + HCl", "eV": {"r²SCAN+rVV10": 0.2, "HSE06-D3(BJ)": 0.31, "rev-vdW-DF2": 0.27, "RPBE": 0.84}, "agreement": "The 3 methods with dispersion agree on the sign, and span 0.11 eV, or 55% of r²SCAN+rVV10's value. RPBE, without dispersion, has the same sign as r²SCAN+rVV10."}, {"quantity": "energy for the atom to leave with its ligands", "definition": "[the surface with 1 acac on its Co atom and 1 Cl fewer] → [the surface without its Co atom and 2 Cl] + CoCl(acac)", "eV": {"r²SCAN+rVV10": 2.25, "HSE06-D3(BJ)": 2.4, "rev-vdW-DF2": 1.54, "RPBE": -0.12}, "agreement": "The 3 methods with dispersion agree on the sign, and span 0.86 eV, or 38% of r²SCAN+rVV10's value. RPBE, without dispersion, has the opposite sign to r²SCAN+rVV10."}, {"quantity": "energy for the atom to leave as its plain halide", "definition": "[the starting surface] → [the surface without its Co atom and 2 Cl] + CoCl₂", "eV": {"r²SCAN+rVV10": 2.85, "HSE06-D3(BJ)": 3.03, "rev-vdW-DF2": 2.12, "RPBE": 0.88, "ωB97M-V": 3.11}, "agreement": "The 4 methods with dispersion agree on the sign, and span 0.99 eV, or 35% of r²SCAN+rVV10's value. RPBE, without dispersion, has the same sign as r²SCAN+rVV10."}, {"quantity": "energy of the whole removal from this site", "definition": "[the starting surface] + Hacac → [the surface without its Co atom and 2 Cl] + CoCl(acac) + HCl", "eV": {"r²SCAN+rVV10": 2.45, "HSE06-D3(BJ)": 2.72, "rev-vdW-DF2": 1.81, "RPBE": 0.73, "ωB97M-V": 2.76}, "agreement": "The 4 methods with dispersion agree on the sign, and span 0.95 eV, or 39% of r²SCAN+rVV10's value. RPBE, without dispersion, has the same sign as r²SCAN+rVV10."}, {"quantity": "energy of the whole removal from the bulk crystal", "definition": "[one Co atom's share of the bulk crystal] + Hacac → CoCl(acac) + HCl", "eV": {"r²SCAN+rVV10": 1.91, "HSE06-D3(BJ)": 2.04, "rev-vdW-DF2": 1.58, "RPBE": 0.62, "ωB97M-V": 2.03}, "agreement": "The 4 methods with dispersion agree on the sign, and span 0.46 eV, or 24% of r²SCAN+rVV10's value. RPBE, without dispersion, has the same sign as r²SCAN+rVV10."}], "notes": ["HSE06-D3(BJ)'s values are less sure, since the program warned of the starting surface, the surface with 1 acac on its Co atom and 1 Cl fewer and the surface without its Co atom and 2 Cl (dispersion reference change).", "D3's coefficients for Co switch near these structures, by a step of about 0.05 eV for each such atom, so HSE06-D3(BJ)'s values, and any that build on them, are less sure."], "states": {"about": "All of these are r²SCAN+rVV10's, unless a key names another method. An atom's number is its place in the cell, and a bonded neighbour is any atom within about 1.3 times the sum of the covalent radii. Atoms' moments are Hirshfeld's. A slab's gap and edges are those of the whole thin slab at its k-points, surface states and underside included, so they aren't the material's own. Where a molecule has no bound empty level, its LUMO is a state of its box. The dipole is the whole cell's, and is positive where its positive end is on top. Numbers differ from state to state. Positions are those of the reacting atom, its ligands and their bonded neighbours, or of the atoms around a vacancy, with the vacuum along +z.", "each": [{"state": "the starting surface", "formula": "Co₂₄Cl₄₈", "bonded_neighbours_Å": {"Co15": "Cl63 2.32, Cl62 2.32, Cl44 2.35, Cl60 2.49, Cl45 2.49"}, "bonds_that_tie_it_to_the_surface_Å": {"Co15": [2.32, 2.32, 2.35, 2.49, 2.49]}, "bader_charges_e": {"Co15": 1.21}, "moments_muB": {"cell": 72.0, "Co15": 2.64, "sizes on the other Co": "2.62 to 2.64"}, "gap_eV": {"r²SCAN+rVV10": 1.56, "HSE06-D3(BJ)": 3.9}, "band_edges_from_the_vacuum_eV": {"r²SCAN+rVV10": {"highest_filled": -6.66, "lowest_empty": -5.1}, "HSE06-D3(BJ)": {"highest_filled": -7.62, "lowest_empty": -3.72}}, "dipole_e_Å": 0.01, "positions_Å": "Co15 14.56 9.95 13.64; Cl44 14.70 9.74 11.30; Cl45 14.06 7.51 13.74; Cl60 17.00 9.46 13.74; Cl62 15.25 12.11 14.14; Cl63 12.31 10.15 14.15"}, {"state": "the surface with 1 acac on its Co atom and 1 Cl fewer", "formula": "Co₂₄C₅H₇O₂Cl₄₇", "other_starts_relaxed_by_dft_lie_higher_by_eV": [0.0, 0.0, 0.0], "bonded_neighbours_Å": {"Co15": "O72 2.04, Cl62 2.33, Cl44 2.35, Cl60 2.46, Cl45 2.50"}, "bonds_that_tie_it_to_the_surface_Å": {"Co15": [2.33, 2.35, 2.46, 2.5]}, "ligands'_bonds_to_metal_atoms_Å": ["acac: O72–Co10 2.13, O72–Co15 2.04, O78–Co10 1.97"], "rise_from_its_starting_place_Å": 0.1, "bader_charges_e": {"Co15": 1.25, "O72": -1.24, "O78": -1.21, "sum over the ligands": -0.63}, "moments_muB": {"cell": 72.0, "Co15": 2.65, "sizes on the other Co": "2.62 to 2.65"}, "gap_eV": {"r²SCAN+rVV10": 1.09, "HSE06-D3(BJ)": 3.47}, "band_edges_from_the_vacuum_eV": {"r²SCAN+rVV10": {"highest_filled": -5.47, "lowest_empty": -4.39}, "HSE06-D3(BJ)": {"highest_filled": -6.51, "lowest_empty": -3.04}}, "dipole_e_Å": 0.61, "positions_Å": "Co10 17.56 11.60 14.00; Co15 14.63 9.85 13.74; Cl44 14.71 9.74 11.39; Cl45 14.07 7.41 13.75; Cl60 17.00 9.21 13.78; Cl62 12.34 10.04 14.15; O72 15.47 11.57 14.43; C73 15.04 12.25 15.46; C74 13.59 12.63 15.49; C75 15.83 12.59 16.54; C76 17.14 12.13 16.79; C77 17.77 12.39 18.12; O78 17.84 11.50 15.95; H79 13.46 13.57 16.02; H80 13.02 11.87 16.02; H81 13.19 12.72 14.48; H82 15.36 13.17 17.32; H83 18.43 11.57 18.38; H84 17.03 12.56 18.90; H85 18.39 13.29 18.03"}, {"state": "Hacac", "formula": "C₅H₈O₂", "bonded_neighbours_Å": {"H1": "O8 1.03"}, "bader_charges_e": {"H1": 0.65, "O8": -1.2}}, {"state": "HCl", "formula": "HCl", "bonded_neighbours_Å": {"H1": "Cl2 1.28"}, "bader_charges_e": {"H1": 0.29, "Cl2": -0.29}}, {"state": "the surface without its Co atom and 2 Cl", "formula": "Co₂₃Cl₄₆", "other_starts_relaxed_by_dft_lie_higher_by_eV": [0.93], "bonded_neighbours_Å": {"Cl43": "Co7 2.34, Co23 2.34", "Cl59": "Co10 2.22, Co23 2.44", "Cl60": "Co16 2.22, Co7 2.44", "Co23": "Cl43 2.34, Cl53 2.43, Cl59 2.44, Cl56 2.50, Cl50 2.50, Cl48 2.52", "Co7": "Cl43 2.34, Cl53 2.43, Cl60 2.44, Cl45 2.50, Cl32 2.51, Cl30 2.52", "Co10": "Cl59 2.22, Cl58 2.27, Cl57 2.29, Cl56 2.29", "Co16": "Cl60 2.22, Cl61 2.27, Cl47 2.29, Cl45 2.29"}, "moments_muB": {"cell": 69.0, "sizes on the other Co": "2.60 to 2.64"}, "gap_eV": {"r²SCAN+rVV10": 1.39, "HSE06-D3(BJ)": 3.7}, "dipole_e_Å": 0.09, "positions_Å": "Co7 14.15 7.48 11.44; Co10 18.08 11.65 13.58; Co16 11.62 7.37 13.58; Co23 16.99 9.37 11.44; Cl43 14.69 9.75 11.33; Cl59 17.01 9.72 13.85; Cl60 13.81 7.60 13.85"}, {"state": "CoCl(acac)", "formula": "CoC₅H₇O₂Cl", "other_starts_relaxed_by_dft_lie_higher_by_eV": [0.0], "bonded_neighbours_Å": {"Co1": "O3 1.88, O9 1.88, Cl2 2.10"}, "bader_charges_e": {"Co1": 1.23, "Cl2": -0.61, "O3": -1.2, "O9": -1.2}, "moments_muB": {"molecule": 3.0, "Co1": 2.58, "Cl2": 0.18, "O3": 0.11, "O9": 0.11}, "homo_lumo_gap_eV": {"r²SCAN+rVV10": 2.11, "HSE06-D3(BJ)": 4.66}, "positions_Å": "Co1 7.12 7.84 10.95; Cl2 5.55 7.75 12.35; O3 7.14 7.72 9.08; C4 8.18 7.81 8.34; C5 7.93 7.69 6.87; C6 9.48 8.01 8.82; C7 9.82 8.13 10.17; C8 11.24 8.34 10.58; O9 8.98 8.08 11.13; H10 8.84 7.77 6.28; H11 7.23 8.47 6.56; H12 7.44 6.73 6.67; H13 10.28 8.07 8.09; H14 11.32 9.26 11.14; H15 11.92 8.37 9.72; H16 11.54 7.53 11.24"}, {"state": "CoCl₂", "formula": "CoCl₂", "bonded_neighbours_Å": {"Co1": "Cl2 2.06, Cl3 2.06"}, "bader_charges_e": {"Co1": 1.06, "Cl3": -0.53}, "moments_muB": {"molecule": 3.0, "Co1": 2.58, "Cl2": 0.21, "Cl3": 0.21}}]}, "run_times": ["r²SCAN+rVV10 relaxation in our DFT code, with the learned potential PET-MAD choosing the steps, 9 runs (69 to 85 atoms): 333 to 1,206 s each on 16 vCPUs (AMD EPYC, Intel Xeon).", "r²SCAN+rVV10 single point in our DFT code, with a search for lower electronic states, 9 runs (69 to 85 atoms): 234 to 1,287 s each on 16 vCPUs (AMD EPYC, Intel Xeon).", "search for low forms with the learned potential PET-MAD and D3(BJ), 5 runs (69 to 85 atoms): 704 to 1,533 s each on 16 vCPUs (AMD EPYC).", "search for low forms with the learned potential PET-MAD and D3(BJ) (72 atoms): 906 s on 32 vCPUs (Intel Xeon).", "rev-vdW-DF2 single point in our DFT code, with a search for lower electronic states, 4 runs (69 to 85 atoms): 100 to 382 s each on 16 vCPUs (AMD EPYC, Intel Xeon).", "RPBE single point in our DFT code, with a search for lower electronic states, 4 runs (69 to 85 atoms): 73 to 249 s each on 16 vCPUs (AMD EPYC, Intel Xeon).", "HSE06-D3(BJ) single point in our DFT code, with a search for lower electronic states, 2 runs (69 to 72 atoms): 38 to 58 s each on one H100.", "ωB97M-V single point in our DFT code, with a search for lower electronic states, 3 runs (69 to 72 atoms): 124 to 126 s each on one H200.", "anneals by molecular dynamics, and relaxations with a learned potential, and not DFT, 3 runs (69 to 85 atoms): 107 to 111 s each on one shared H100.", "HSE06-D3(BJ) single point in our DFT code, with a search for lower electronic states, 2 runs (69 to 85 atoms): 46 to 52 s each on one H200.", "search for a molecule's low forms with the learned potential OrbMol-v2, 4 runs (2 to 16 atoms): 9 to 142 s each on 8 vCPUs (AMD EPYC).", "r²SCAN+rVV10 relaxation of a molecule in our DFT code, with the learned potential OrbMol-v2 choosing the steps, 5 runs (2 to 16 atoms): 13 to 643 s each on 16 vCPUs (AMD EPYC).", "r²SCAN+rVV10 single point of a molecule in our DFT code, with a search for lower electronic states, 3 runs (2 to 15 atoms): 37 to 79 s each on 8 vCPUs (AMD EPYC).", "rev-vdW-DF2 single point of a molecule in our DFT code, with a search for lower electronic states, 3 runs (2 to 15 atoms): 21 to 40 s each on 8 vCPUs (AMD EPYC).", "RPBE single point of a molecule in our DFT code, with a search for lower electronic states, 3 runs (2 to 15 atoms): 9 to 25 s each on 8 vCPUs (AMD EPYC).", "HSE06-D3(BJ) single point of a molecule in our DFT code, with a search for lower electronic states, 3 runs (3 to 16 atoms): 13 to 17 s each on one H200.", "ωB97M-V single point of a molecule in our DFT code, with a search for lower electronic states, 3 runs (3 to 16 atoms): 21 to 38 s each on one H200.", "HSE06-D3(BJ) single point of a molecule in our DFT code, with a search for lower electronic states (2 atoms): 17 s on 8 vCPUs (AMD EPYC).", "ωB97M-V single point of a molecule in our DFT code, with a search for lower electronic states (2 atoms): 60 s on 8 vCPUs (AMD EPYC).", "r²SCAN+rVV10 single point of a molecule in our DFT code, with a search for lower electronic states, 2 runs (16 atoms): 170 to 192 s each on 16 vCPUs (AMD EPYC).", "rev-vdW-DF2 single point of a molecule in our DFT code, with a search for lower electronic states (16 atoms): 86 s on 16 vCPUs (AMD EPYC).", "RPBE single point of a molecule in our DFT code, with a search for lower electronic states (16 atoms): 44 s on 16 vCPUs (AMD EPYC).", "r²SCAN+rVV10 single point of the bulk crystal in our DFT code, with a search for lower electronic states (3 atoms): 8 s on 16 vCPUs (AMD EPYC).", "rev-vdW-DF2 single point of the bulk crystal in our DFT code, with a search for lower electronic states (3 atoms): 6 s on 16 vCPUs (AMD EPYC).", "RPBE single point of the bulk crystal in our DFT code, with a search for lower electronic states (3 atoms): 6 s on 16 vCPUs (AMD EPYC).", "HSE06-D3(BJ) single point of the bulk crystal in our DFT code, with a search for lower electronic states (3 atoms): 100 s on 16 vCPUs (AMD EPYC).", "ωB97M-V single point of the bulk crystal in our DFT code, with a search for lower electronic states (3 atoms): 30 s on one H200."]}